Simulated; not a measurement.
{"formula": "Rb2BaPuO5", "space_group": "Immm", "property": "magnetic ground state among collinear orders", "method": {"name": "r²SCAN+U (U = 1 eV on Pu)", "program": "dft", "known_error": "Our tests don't give its error for the magnetic order of a compound of Np or Pu, and it can choose the wrong order, or give one to a crystal that really has none."}, "notes": ["The moments are spins alone, and a site's is that within a sphere whose radius is about 0.4 of its atom's shortest bond.", "A label such as O2 counts that element's sites, in the structure's order.", "The values with spin–orbit coupling rest on a further run, with no atom moved and the spins started along c. All the others leave it out. A small change in an actinide's spin doesn't show that the coupling matters little.", "The moments on plutonium are the spins alone, without the orbital moment, which opposes the spin and is usually as large or larger. The real moments on plutonium, and their order, may be quite different, or they may vanish."], "caution": "Some of these results are doubtful; see the notes after them.", "values": {"magnetic_order": "antiferromagnetic", "kind_of_order_is_decided_in_this_method": true, "net_moment_μB_per_formula_unit": 0.0, "site_moments_μB": {"Pu": [2.07, -2.07], "O2": [0.11, -0.11]}, "with_spin_orbit": {"sizes_of_spin_moments_μB": {"Pu": 1.89}}, "without_it_on_the_same_k_points": {"sizes_of_spin_moments_μB": {"Pu": 2.07}}, "list_of_orders": [{"order": "the ground state's order (spins opposed in all of the Pu–Pu pairs at 4.28 Å, all at 6.07 Å and half at 7.63 Å)", "energy_meV_per_magnetic_atom": -7.6}, {"order": "spins opposed in all of the Pu–Pu pairs at 4.28 Å, none at 6.07 Å and half at 7.63 Å", "energy_meV_per_magnetic_atom": -7.1}, {"order": "spins opposed in none of the Pu–Pu pairs at 4.28 Å, all at 6.07 Å and half at 7.63 Å", "energy_meV_per_magnetic_atom": -0.4}, {"order": "spins opposed in none of the Pu–Pu pairs at 4.28 Å, none at 6.07 Å and all at 7.63 Å", "energy_meV_per_magnetic_atom": -0.1}, {"order": "parallel spins", "energy_meV_per_magnetic_atom": 0}]}, "structure": {"cell": {"a": 4.284, "b": 6.071, "c": 13.318}, "sites": [["Rb", "4i", 0, 0, 0.2805], ["Ba", "2b", 0, 0.5, 0.5], ["Pu", "2d", 0.5, 0, 0.5], ["O", "2c", 0.5, 0.5, 0], ["O", "8l", 0, 0.2582, 0.1041]], "relaxed_in": "r²SCAN+U (U = 1 eV on Pu)", "starting_structure": "a calculated one from the Alexandria database"}, "ground_state": {"method": "r²SCAN+U", "program": "dft", "energy_above_hull_meV_per_atom": 20}, "notes_on_the_results": {"notes": ["By their coarse meshes of k-points, the list's energies can be several meV off.", "Spins are opposed in all of the Pu–Pu pairs at 4.28 Å and in all at 6.07 Å. The spins form alternating (110) layers, 3.5 Å apart. The pairs that O bridges at over 140° are Pu–O–Pu at 4.28 Å (180°), all opposed.", "This is the lowest state found from six collinear starts. The list's distances and energies, per Pu, are from rougher runs with fewer k-points, on the structure relaxed from parallel spins. With the full k-points, and relaxed only where that promised a gain, this state lies 7.6 meV per Pu below parallel spins. Relaxing this order promised next to no gain, so its structure is the one to which the parallel start relaxed. The list leaves out the state without moments, which lies at +487.", "The electrons with a U may settle in several states, and this is the lowest that a search found in this cell. A run that starts from free atoms' orbitals, with high parallel spins, ends instead in a metal. That lies 26 meV per atom above the lowest state that a search of the orbitals finds, with both on a starting guess that a learned potential had relaxed and DFT hadn't."]}}